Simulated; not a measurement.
{"formula": "CaLaAgAu", "space_group": "F-43m", "property": "orbital make-up of the electronic states", "method": {"name": "r²SCAN, with Löwdin's projections of the states", "program": "our DFT code", "known_error": "In our tests on 61 crystals, our DFT code and VASP agreed within 0.05 eV on a centre and 1 point on a share nine times in ten, but another choice of orbitals often changes a share by 10 to 60% of itself, and typically moves a centre by 0.1 eV, or by 0.3 for an early metal's d and 0.7 for a metal's p."}, "notes": ["Our DFT code projects the states on free atoms' orbitals, made orthogonal by Löwdin's method, and our own script averages over energy, so counts and shares are approximate.", "A shell's centre is the mean energy of the middle 80% of its filled states, over all its element's atoms, and its marks are the means around their 10% and 90% points. Its count includes its share of the bonds, so a formally empty shell has one too.", "Energies are from the Fermi level, and states are counted down to −12 eV, or −17 for La 5d. A shell may have gaps between its marks, so its centre is a mean and needn't be a level. Weight in a distant band can pull a mark far out, and the centre too.", "Densities of states are of both spins, and are converged to about 5%, except beside narrow peaks and in dips. Those at the Fermi level are averaged over about 0.1 eV, so beside a steep edge they take in its tail.", "The rest of the states lies in shells that aren't named, such as most elements' outer s, or in no orbital, as between the atoms. Most metals' empty p shells aren't projected on, so their neighbours' counts and shares take in part of that weight.", "The empty d shell of Ca is projected on for the shares, and not for the counts.", "The d shells of Ca and La are wide enough to take in part of the neighbours' states, so their weight in the filled states and at the Fermi level can be too high.", "The f shell of La is empty in the free atom, so its count is mixed in from other states, and its weight in the filled states and at the Fermi level depends much on the projection.", "These states are calculated without spin–orbit coupling, which would split Au 5d."], "values": {"filled_shells": {"La 5d": {"electrons_per_atom": 2.7, "centre_eV": -1.98, "lower_mark_eV": -5.2, "upper_mark_eV": -0.2}, "La 4f": {"electrons_per_atom": 0.1, "centre_eV": -2.25, "lower_mark_eV": -5.2, "upper_mark_eV": -0.1}, "Ag 4d": {"electrons_per_atom": 9.8, "centre_eV": -5.16, "lower_mark_eV": -5.4, "upper_mark_eV": -4.5}, "Au 5d": {"electrons_per_atom": 9.7, "centre_eV": -4.73, "lower_mark_eV": -5.2, "upper_mark_eV": -4.3}}, "states_at_the_fermi_level_per_eV_per_atom": 0.73, "mean_states_per_eV_per_atom_in_ranges_from_the_fermi_level": {"−1.5 to 0 eV": 0.48, "−0.3 to 0 eV": 0.58, "0 to 0.3 eV": 0.79, "0 to 1.5 eV": 0.87}, "shares_at_the_fermi_level_percent": {"La 5d": 42, "Ca 3d": 15, "La 4f": 5, "Au 5d": 2, "Ag 4d": 2, "the rest": 34}, "states_at_the_fermi_level_per_eV_per_atom_of_its_element": {"Ca 3d": 0.44, "La 5d": 1.22, "La 4f": 0.15, "Ag 4d": 0.054, "Au 5d": 0.07}}, "structure": {"cell": {"a": 7.43}, "sites": [["Ca", "4a", 0, 0, 0], ["La", "4b", 0.5, 0.5, 0.5], ["Ag", "4c", 0.25, 0.25, 0.25], ["Au", "4d", 0.75, 0.75, 0.75]], "relaxed_in": "r²SCAN", "starting_structure": "a calculated one from the Alexandria database"}, "ground_state": {"method": "r²SCAN", "program": "our DFT code", "energy_above_hull_meV_per_atom": 16, "magnetic_order": "none"}, "notes_on_the_results": {"notes": ["Within 1.5 eV of the Fermi level the density of states, per eV and atom and averaged over about 0.1 eV, is highest (1.89) at +1.35 eV. Within 1.5 eV of the Fermi level it is lowest (0.13) at the lower end of that range."]}, "run_times": {"this_property": ["Our DFT code, r²SCAN single point with density of states, 2 runs (4 atoms, 8×8×8 k-mesh, 15×15×15 k-mesh for the density of states): 17 to 21 s each on 4 vCPUs (AMD EPYC).", "Of these, the runs added for the analysis of the shells (methods run: r²SCAN) used 68 vCPU-seconds.", "Of these, the runs added for the analysis of the Fermi level (methods run: r²SCAN) used 84 vCPU-seconds.", "A calculation may also rest on runs that weren't added for it."]}}